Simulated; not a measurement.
{"material": "amorphous Al₀.₉Hf₀.₁O₁.₅₅ on 4H-SiC", "family": "amorphous insulators on GaN and silicon carbide", "design": {"channel": "4H-SiC", "host": "Al", "guest": "Hf", "share": 0.1, "nitrogen": 0}, "what": "one periodic stack of amorphous Al₀.₉Hf₀.₁O₁.₅₅ and 4H-SiC(0001), with two interfaces", "formula": "Al40Hf4C120H24O80Si120", "method": "Quenched from the melt with the learned potential PET-MAD, and partly relaxed in r²SCAN with the channel's inner planes held. The barriers use this stack's line-up, HSE06 edges for the channel, and dielectric-dependent PBE0 edges for the vibrating glass. The channel is two mirrored halves, whose backs are capped with hydrogen and face each other across a gap.", "check_against_measurements": {"summary": "Barriers for holes were compared with 18 photoemission values from three groups, mostly of simple oxides on GaN. A change of insulator within one group's values was 0.63 eV off, against 1.03 eV for predicting no change, but among the metal oxides alone it was hardly better than predicting no change. Barriers for electrons failed the same check (1.6 eV off, no better than no change), and oxynitrides, the interface's own dipole and the other properties are unchecked.", "properties": {"barrier for holes": {"bar": "missed, with an error in a change of 0.63 eV, where 0.5 was allowed and predicting no change gives 1.03", "least_change_taken_as_resolved": "0.65 eV"}}, "failed": {"barrier for electrons": "an error in a change of 1.63 eV, against a bar of 0.50 and 1.60 for predicting no change"}}, "caveats": ["The hybrid's gaps of these glasses can miss those of real films by about 2 eV either way. Silica's is 9.9 eV against a measured 8.9 (Afanas'ev and Stesmans, 2000), and MgO's barriers on GaN are 2.3 eV for holes and 0.1 for electrons, against a measured 1.2 and 2.8 (Supardan and colleagues, 2019)."], "caution": "Some of these results are doubtful; see the notes after them.", "against_photoemission": "This very pair wasn't compared. In the check's Al₂O₃ on 4H-SiC, the insulator's conduction edge over the channel's valence edge is 0.82 eV below one group's measured value, and the barrier for holes is 0.71 eV above one group's measured value. This design may miss by another amount.", "quench_ps": 13.8, "barriers_ev": {"electrons": 1.39, "holes": 2.58}, "r2scan_gap_at_one_k_point_ev": 2.842, "largest_force_left_ev_angstrom": 0.145, "structure_from_learned_potential": {"lattice_angstrom": [[9.228, 5.328, 0.0], [-9.228, 5.328, 0.0], [0.0, 0.0, 44.457]], "sites_fractional": [["Si", 0.9958, 0.498, 0.6177], ["Si", 0.1635, 0.8387, 0.6175], ["Si", 0.0005, 0.003, 0.6153], ["Si", 0.1671, 0.3371, 0.616], ["Si", 0.3323, 0.6663, 0.6172], ["Si", 0.3354, 0.1652, 0.6158], ["Si", 0.5022, 0.496, 0.6185], ["Si", 0.67, 0.8367, 0.616], ["Si", 0.4983, 0.9963, 0.6155], ["Si", 0.6651, 0.329, 0.615], ["Si", 0.834, 0.6685, 0.6153], ["Si", 0.8373, 0.1708, 0.618], ["C", 0.1637, 0.6674, 0.6043], ["C", 0.3331, 0.9995, 0.6017], ["C", 0.1702, 0.1703, 0.6024], ["C", 0.337, 0.5013, 0.6037], ["C", 0.4984, 0.8308, 0.6024], ["C", 0.5, 0.3321, 0.6023], ["C", 0.6641, 0.6646, 0.6028], ["C", 0.8357, 0.0052, 0.6021], ["C", 0.6677, 0.1636, 0.6026], ["C", 0.8322, 0.4981, 0.6024], ["C", 0.9989, 0.8355, 0.6016], ["C", 0.0002, 0.3357, 0.6022], ["Si", 0.1657, 0.6667, 0.5606], ["Si", 0.333, 0.9998, 0.5596], ["Si", 0.1674, 0.1674, 0.5598], ["Si", 0.3346, 0.5005, 0.5603], ["Si", 0.4993, 0.8325, 0.5599], ["Si", 0.4998, 0.3334, 0.5596], ["Si", 0.6655, 0.6658, 0.5601], ["Si", 0.8339, 0.0015, 0.5598], ["Si", 0.6673, 0.1659, 0.5598], ["Si", 0.8335, 0.4995, 0.5598], ["Si", 0.9999, 0.8338, 0.5596], ["Si", 0.9997, 0.3336, 0.5599], ["C", 0.1667, 0.5, 0.5457], ["C", 0.3333, 0.8333, 0.5457], ["C", 0.1667, 1.0, 0.5457], ["C", 0.3333, 0.3333, 0.5457], ["C", 0.5, 0.6667, 0.5457], ["C", 0.5, 0.1667, 0.5457], ["C", 0.6667, 0.5, 0.5457], ["C", 0.8333, 0.8333, 0.5457], ["C", 0.6667, 1.0, 0.5457], ["C", 0.8333, 0.3333, 0.5457], ["C", 0.0, 0.6667, 0.5457], ["C", 0.0, 0.1667, 0.5457], ["Si", 0.1667, 0.5, 0.5031], ["Si", 0.3333, 0.8333, 0.5031], ["Si", 0.1667, 1.0, 0.5031], ["Si", 0.3333, 0.3333, 0.5031], ["Si", 0.5, 0.6667, 0.5031], ["Si", 0.5, 0.1667, 0.5031], ["Si", 0.6667, 0.5, 0.5031], ["Si", 0.8333, 0.8333, 0.5031], ["Si", 0.6667, 1.0, 0.5031], ["Si", 0.8333, 0.3333, 0.5031], ["Si", 0.0, 0.6667, 0.5031], ["Si", 0.0, 0.1667, 0.5031], ["C", 0.1667, 0.6667, 0.489], ["C", 0.3333, 0.0, 0.489], ["C", 0.1667, 0.1667, 0.489], ["C", 0.3333, 0.5, 0.489], ["C", 0.5, 0.8333, 0.489], ["C", 0.5, 0.3333, 0.489], ["C", 0.6667, 0.6667, 0.489], ["C", 0.8333, 0.0, 0.489], ["C", 0.6667, 0.1667, 0.489], ["C", 0.8333, 0.5, 0.489], ["C", 0.0, 0.8333, 0.489], ["C", 0.0, 0.3333, 0.489], ["Si", 0.1667, 0.6667, 0.4465], ["Si", 0.3333, 0.0, 0.4465], ["Si", 0.1667, 0.1667, 0.4465], ["Si", 0.3333, 0.5, 0.4465], ["Si", 0.5, 0.8333, 0.4465], ["Si", 0.5, 0.3333, 0.4465], ["Si", 0.6667, 0.6667, 0.4465], ["Si", 0.8333, 0.0, 0.4465], ["Si", 0.6667, 0.1667, 0.4465], ["Si", 0.8333, 0.5, 0.4465], ["Si", 0.0, 0.8333, 0.4465], ["Si", 0.0, 0.3333, 0.4465], ["C", 1.0, 0.5, 0.4325], ["C", 0.1667, 0.8333, 0.4325], ["C", 0.0, 0.0, 0.4325], ["C", 0.1667, 0.3333, 0.4325], ["C", 0.3333, 0.6667, 0.4325], ["C", 0.3333, 0.1667, 0.4325], ["C", 0.5, 0.5, 0.4325], ["C", 0.6667, 0.8333, 0.4325], ["C", 0.5, 1.0, 0.4325], ["C", 0.6667, 0.3333, 0.4325], ["C", 0.8333, 0.6667, 0.4325], ["C", 0.8333, 0.1667, 0.4325], ["Si", 1.0, 0.5, 0.3899], ["Si", 0.1667, 0.8333, 0.3899], ["Si", 0.0, 0.0, 0.3899], ["Si", 0.1667, 0.3333, 0.3899], ["Si", 0.3333, 0.6667, 0.3899], ["Si", 0.3333, 0.1667, 0.3899], ["Si", 0.5, 0.5, 0.3899], ["Si", 0.6667, 0.8333, 0.3899], ["Si", 0.5, 1.0, 0.3899], ["Si", 0.6667, 0.3333, 0.3899], ["Si", 0.8333, 0.6667, 0.3899], ["Si", 0.8333, 0.1667, 0.3899], ["C", 0.1667, 0.6667, 0.3757], ["C", 0.3333, 0.0, 0.3757], ["C", 0.1667, 0.1667, 0.3757], ["C", 0.3333, 0.5, 0.3757], ["C", 0.5, 0.8333, 0.3757], ["C", 0.5, 0.3333, 0.3757], ["C", 0.6667, 0.6667, 0.3757], ["C", 0.8333, 0.0, 0.3757], ["C", 0.6667, 0.1667, 0.3757], ["C", 0.8333, 0.5, 0.3757], ["C", 0.0, 0.8333, 0.3757], ["C", 0.0, 0.3333, 0.3757], ["H", 0.1667, 0.6667, 0.3516], ["H", 0.3333, 0.0, 0.3516], ["H", 0.1667, 0.1667, 0.3516], ["H", 0.3333, 0.5, 0.3516], ["H", 0.5, 0.8333, 0.3516], ["H", 0.5, 0.3333, 0.3516], ["H", 0.6667, 0.6667, 0.3516], ["H", 0.8333, 0.0, 0.3516], ["H", 0.6667, 0.1667, 0.3516], ["H", 0.8333, 0.5, 0.3516], ["H", 0.0, 0.8333, 0.3516], ["H", 0.0, 0.3333, 0.3516], ["Si", 0.0008, 0.5062, 0.0007], ["Si", 0.1679, 0.8392, 0.0012], ["Si", 0.9936, 0.0007, 0.0011], ["Si", 0.1692, 0.3408, 0.9994], ["Si", 0.3351, 0.6741, 0.0], ["Si", 0.3339, 0.1678, 0.9992], ["Si", 0.5004, 0.5074, 0.9986], ["Si", 0.6654, 0.8358, 0.9992], ["Si", 0.5003, 0.005, 0.0011], ["Si", 0.6706, 0.3386, 0.9996], ["Si", 0.8318, 0.6672, 0.0007], ["Si", 0.8317, 0.1697, 0.0001], ["C", 0.1681, 0.6715, 0.0145], ["C", 0.3342, 0.0034, 0.0151], ["C", 0.1655, 0.1702, 0.0125], ["C", 0.3341, 0.5056, 0.0139], ["C", 0.5013, 0.8375, 0.0137], ["C", 0.5013, 0.3387, 0.0125], ["C", 0.6675, 0.6711, 0.0137], ["C", 0.8294, 0.0024, 0.0145], ["C", 0.6667, 0.1713, 0.0143], ["C", 0.8342, 0.5036, 0.0146], ["C", 0.9984, 0.8354, 0.0145], ["C", 0.0006, 0.3371, 0.0135], ["Si", 0.1671, 0.6674, 0.0568], ["Si", 0.3337, 0.0007, 0.057], ["Si", 0.1666, 0.1676, 0.0561], ["Si", 0.3334, 0.5009, 0.0565], ["Si", 0.5002, 0.8338, 0.0566], ["Si", 0.5003, 0.3344, 0.0558], ["Si", 0.6668, 0.6675, 0.0565], ["Si", 0.8322, 0.0001, 0.0568], ["Si", 0.6666, 0.1676, 0.0568], ["Si", 0.8334, 0.5005, 0.0569], ["Si", 0.9995, 0.8335, 0.0569], ["Si", 0.0003, 0.3339, 0.0564], ["C", 0.1667, 0.5, 0.0707], ["C", 0.3333, 0.8333, 0.0707], ["C", 0.1667, 1.0, 0.0707], ["C", 0.3333, 0.3333, 0.0707], ["C", 0.5, 0.6667, 0.0707], ["C", 0.5, 0.1667, 0.0707], ["C", 0.6667, 0.5, 0.0707], ["C", 0.8333, 0.8333, 0.0707], ["C", 0.6667, 1.0, 0.0707], ["C", 0.8333, 0.3333, 0.0707], ["C", 0.0, 0.6667, 0.0707], ["C", 0.0, 0.1667, 0.0707], ["Si", 0.1667, 0.5, 0.1133], ["Si", 0.3333, 0.8333, 0.1133], ["Si", 0.1667, 1.0, 0.1133], ["Si", 0.3333, 0.3333, 0.1133], ["Si", 0.5, 0.6667, 0.1133], ["Si", 0.5, 0.1667, 0.1133], ["Si", 0.6667, 0.5, 0.1133], ["Si", 0.8333, 0.8333, 0.1133], ["Si", 0.6667, 1.0, 0.1133], ["Si", 0.8333, 0.3333, 0.1133], ["Si", 0.0, 0.6667, 0.1133], ["Si", 0.0, 0.1667, 0.1133], ["C", 0.1667, 0.6667, 0.1275], ["C", 0.3333, 0.0, 0.1275], ["C", 0.1667, 0.1667, 0.1275], ["C", 0.3333, 0.5, 0.1275], ["C", 0.5, 0.8333, 0.1275], ["C", 0.5, 0.3333, 0.1275], ["C", 0.6667, 0.6667, 0.1275], ["C", 0.8333, 0.0, 0.1275], ["C", 0.6667, 0.1667, 0.1275], ["C", 0.8333, 0.5, 0.1275], ["C", 0.0, 0.8333, 0.1275], ["C", 0.0, 0.3333, 0.1275], ["Si", 0.1667, 0.6667, 0.1699], ["Si", 0.3333, 0.0, 0.1699], ["Si", 0.1667, 0.1667, 0.1699], ["Si", 0.3333, 0.5, 0.1699], ["Si", 0.5, 0.8333, 0.1699], ["Si", 0.5, 0.3333, 0.1699], ["Si", 0.6667, 0.6667, 0.1699], ["Si", 0.8333, 0.0, 0.1699], ["Si", 0.6667, 0.1667, 0.1699], ["Si", 0.8333, 0.5, 0.1699], ["Si", 0.0, 0.8333, 0.1699], ["Si", 0.0, 0.3333, 0.1699], ["C", 1.0, 0.5, 0.1839], ["C", 0.1667, 0.8333, 0.1839], ["C", 0.0, 0.0, 0.1839], ["C", 0.1667, 0.3333, 0.1839], ["C", 0.3333, 0.6667, 0.1839], ["C", 0.3333, 0.1667, 0.1839], ["C", 0.5, 0.5, 0.1839], ["C", 0.6667, 0.8333, 0.1839], ["C", 0.5, 1.0, 0.1839], ["C", 0.6667, 0.3333, 0.1839], ["C", 0.8333, 0.6667, 0.1839], ["C", 0.8333, 0.1667, 0.1839], ["Si", 1.0, 0.5, 0.2265], ["Si", 0.1667, 0.8333, 0.2265], ["Si", 0.0, 0.0, 0.2265], ["Si", 0.1667, 0.3333, 0.2265], ["Si", 0.3333, 0.6667, 0.2265], ["Si", 0.3333, 0.1667, 0.2265], ["Si", 0.5, 0.5, 0.2265], ["Si", 0.6667, 0.8333, 0.2265], ["Si", 0.5, 1.0, 0.2265], ["Si", 0.6667, 0.3333, 0.2265], ["Si", 0.8333, 0.6667, 0.2265], ["Si", 0.8333, 0.1667, 0.2265], ["C", 0.1667, 0.6667, 0.2407], ["C", 0.3333, 0.0, 0.2407], ["C", 0.1667, 0.1667, 0.2407], ["C", 0.3333, 0.5, 0.2407], ["C", 0.5, 0.8333, 0.2407], ["C", 0.5, 0.3333, 0.2407], ["C", 0.6667, 0.6667, 0.2407], ["C", 0.8333, 0.0, 0.2407], ["C", 0.6667, 0.1667, 0.2407], ["C", 0.8333, 0.5, 0.2407], ["C", 0.0, 0.8333, 0.2407], ["C", 0.0, 0.3333, 0.2407], ["H", 0.1667, 0.6667, 0.2648], ["H", 0.3333, 0.0, 0.2648], ["H", 0.1667, 0.1667, 0.2648], ["H", 0.3333, 0.5, 0.2648], ["H", 0.5, 0.8333, 0.2648], ["H", 0.5, 0.3333, 0.2648], ["H", 0.6667, 0.6667, 0.2648], ["H", 0.8333, 0.0, 0.2648], ["H", 0.6667, 0.1667, 0.2648], ["H", 0.8333, 0.5, 0.2648], ["H", 0.0, 0.8333, 0.2648], ["H", 0.0, 0.3333, 0.2648], ["Al", 0.8436, 0.0296, 0.9361], ["Al", 0.5036, 0.3327, 0.9001], ["O", 0.528, 0.7078, 0.7519], ["O", 0.2518, 0.815, 0.7564], ["O", 0.9533, 0.248, 0.8661], ["O", 0.4739, 0.1121, 0.7621], ["O", 0.619, 0.863, 0.7945], ["Hf", 0.406, 0.7579, 0.7775], ["O", 0.5323, 0.7334, 0.9107], ["O", 0.3592, 0.8875, 0.8065], ["Al", 0.8796, 0.9089, 0.8727], ["Al", 0.3593, 0.0359, 0.9387], ["O", 0.1786, 0.7923, 0.8639], ["O", 0.0567, 0.06, 0.8631], ["O", 0.6723, 0.5914, 0.7499], ["O", 0.3538, 0.9661, 0.699], ["O", 0.2388, 0.3154, 0.8263], ["O", 0.3303, 0.6807, 0.9622], ["O", 0.6577, 0.3121, 0.652], ["Al", 0.9984, 0.6829, 0.8752], ["O", 0.1379, 0.4535, 0.9116], ["Al", 0.1688, 0.304, 0.9234], ["O", 0.5326, 0.378, 0.8612], ["O", 0.3765, 0.8977, 0.9168], ["O", 0.3204, 0.6297, 0.8141], ["O", 0.0367, 0.3665, 0.8143], ["Al", 0.5166, 0.8712, 0.9346], ["O", 0.6618, 0.1866, 0.7003], ["O", 0.5617, 0.6418, 0.852], ["Al", 0.2163, 0.4442, 0.8022], ["Al", 0.7021, 0.8722, 0.6895], ["O", 0.8331, 0.6648, 0.6512], ["O", 0.9849, 0.4819, 0.6562], ["O", 0.8576, 0.1964, 0.6558], ["O", 0.1193, 0.9232, 0.7893], ["O", 0.6898, 0.1457, 0.8138], ["Al", 0.3498, 0.928, 0.8791], ["O", 0.6801, 0.0291, 0.9204], ["O", 0.8457, 0.8712, 0.913], ["O", 0.9605, 0.9782, 0.9647], ["Al", 0.2667, 0.7484, 0.8337], ["O", 0.4015, 0.166, 0.8116], ["O", 0.488, 0.9893, 0.6525], ["O", 0.1603, 0.8648, 0.6533], ["O", 0.5375, 0.8474, 0.7019], ["Al", 0.7939, 0.5317, 0.7392], ["O", 0.5099, 0.4702, 0.6567], ["O", 0.6456, 0.5085, 0.917], ["Al", 0.6991, 0.7581, 0.771], ["O", 0.5448, 0.4378, 0.8054], ["O", 0.7772, 0.483, 0.6995], ["O", 0.6673, 0.6858, 0.6976], ["Al", 0.3908, 0.8277, 0.6817], ["O", 0.8228, 0.3558, 0.915], ["O", 0.7894, 0.4507, 0.818], ["Hf", 0.6212, 0.2715, 0.7974], ["O", 0.1818, 0.3722, 0.962], ["Al", 0.6982, 0.5648, 0.6759], ["Al", 0.535, 0.5914, 0.7257], ["Al", 0.73, 0.0068, 0.8202], ["O", 0.7012, 0.3468, 0.963], ["O", 0.0759, 0.3666, 0.7031], ["Al", 0.1498, 0.0041, 0.6745], ["O", 0.0061, 0.1547, 0.9194], ["O", 0.0867, 0.6505, 0.8114], ["O", 0.8209, 0.1594, 0.9634], ["Al", 0.0409, 0.2094, 0.8383], ["O", 0.9563, 0.659, 0.9142], ["O", 0.0867, 0.9167, 0.7118], ["Al", 0.3625, 0.3146, 0.6845], ["Hf", 0.6888, 0.5817, 0.8351], ["O", 0.162, 0.349, 0.6528], ["O", 0.5214, 0.1926, 0.9197], ["O", 0.8816, 0.0234, 0.7008], ["O", 0.3319, 0.1519, 0.9635], ["O", 0.7998, 0.7511, 0.8037], ["Al", 0.5551, 0.7803, 0.8706], ["Al", 0.1507, 0.5237, 0.6778], ["O", 0.2086, 0.687, 0.6998], ["Al", 0.954, 0.9306, 0.7936], ["Al", 0.0153, 0.1883, 0.6771], ["Al", 0.9647, 0.3759, 0.8904], ["O", 0.9223, 0.0589, 0.8133], ["O", 0.3194, 0.6623, 0.6546], ["Al", 0.611, 0.6496, 0.934], ["O", 0.3504, 0.0885, 0.8703], ["O", 0.5034, 0.5302, 0.9626], ["Al", 0.9598, 0.4715, 0.8255], ["O", 0.6831, 0.8533, 0.6512], ["O", 0.4721, 0.2572, 0.7037], ["Al", 0.406, 0.313, 0.8302], ["O", 0.2469, 0.4875, 0.764], ["O", 0.6549, 0.8313, 0.9611], ["O", 0.499, 0.0057, 0.9637], ["O", 0.3441, 0.1601, 0.654], ["Al", 0.8038, 0.5007, 0.9347], ["O", 0.7056, 0.3531, 0.7551], ["O", 0.9686, 0.6534, 0.7498], ["Al", 0.6873, 0.1953, 0.9353], ["Al", 0.1918, 0.8269, 0.7184], ["Al", 0.1688, 0.532, 0.9474], ["Al", 0.3241, 0.0136, 0.7875], ["Al", 0.4893, 0.1283, 0.6774], ["O", 0.179, 0.9851, 0.9161], ["Al", 0.5723, 0.2179, 0.731], ["O", 0.176, 0.1772, 0.6913], ["O", 0.731, 0.9259, 0.8576], ["O", 0.0125, 0.5183, 0.9637], ["Al", 0.1892, 0.3583, 0.7337], ["Hf", 0.0025, 0.8427, 0.9378], ["O", 0.831, 0.6579, 0.9629], ["Al", 0.799, 0.3339, 0.6774], ["O", 0.1069, 0.1824, 0.7482], ["O", 0.8786, 0.7409, 0.8615], ["O", 0.9755, 0.5127, 0.8648], ["O", 0.1664, 0.8518, 0.9645], ["Al", 0.0847, 0.7416, 0.7785], ["O", 0.8731, 0.9045, 0.7573], ["O", 0.015, 0.0233, 0.6519], ["O", 0.306, 0.2837, 0.904], ["Al", 0.0015, 0.0183, 0.729], ["O", 0.3692, 0.4427, 0.7131], ["O", 0.4268, 0.8313, 0.8602], ["Al", 0.2101, 0.1042, 0.8859]]}, "structure_after_r2scan": {"lattice_angstrom": [[9.228, 5.328, 0.0], [-9.228, 5.328, 0.0], [0.0, 0.0, 44.457]], "sites_fractional": [["Si", 0.9956, 0.4959, 0.6178], ["Si", 0.1631, 0.837, 0.6173], ["Si", 0.9993, 0.0006, 0.6153], ["Si", 0.1663, 0.3353, 0.6163], ["Si", 0.3319, 0.6643, 0.6171], ["Si", 0.3352, 0.1634, 0.6155], ["Si", 0.5019, 0.4939, 0.6184], ["Si", 0.6701, 0.8343, 0.6161], ["Si", 0.4975, 0.9938, 0.6152], ["Si", 0.6645, 0.327, 0.6148], ["Si", 0.8335, 0.6661, 0.6154], ["Si", 0.8368, 0.1682, 0.618], ["C", 0.1635, 0.666, 0.6043], ["C", 0.3327, 0.9977, 0.6015], ["C", 0.1694, 0.1684, 0.6026], ["C", 0.3363, 0.4992, 0.6037], ["C", 0.4987, 0.8288, 0.6024], ["C", 0.4997, 0.3305, 0.602], ["C", 0.6642, 0.663, 0.6028], ["C", 0.8349, 0.0029, 0.602], ["C", 0.6672, 0.1618, 0.6025], ["C", 0.832, 0.4964, 0.6024], ["C", 0.9981, 0.8334, 0.6016], ["C", 0.9998, 0.3337, 0.6022], ["Si", 0.1655, 0.6664, 0.5607], ["Si", 0.3329, 0.9994, 0.5596], ["Si", 0.1673, 0.1672, 0.5599], ["Si", 0.3346, 0.5001, 0.5604], ["Si", 0.4994, 0.8321, 0.5599], ["Si", 0.4998, 0.3331, 0.5596], ["Si", 0.6654, 0.6654, 0.5602], ["Si", 0.8338, 0.0012, 0.5599], ["Si", 0.6673, 0.1655, 0.5599], ["Si", 0.8335, 0.4992, 0.5599], ["Si", 0.9996, 0.8334, 0.5597], ["Si", 0.9995, 0.3332, 0.56], ["C", 0.1667, 0.5, 0.5457], ["C", 0.3333, 0.8333, 0.5457], ["C", 0.1667, 1.0, 0.5457], ["C", 0.3333, 0.3333, 0.5457], ["C", 0.5, 0.6667, 0.5457], ["C", 0.5, 0.1667, 0.5457], ["C", 0.6667, 0.5, 0.5457], ["C", 0.8333, 0.8333, 0.5457], ["C", 0.6667, 1.0, 0.5457], ["C", 0.8333, 0.3333, 0.5457], ["C", 0.0, 0.6667, 0.5457], ["C", 0.0, 0.1667, 0.5457], ["Si", 0.1667, 0.5, 0.5031], ["Si", 0.3333, 0.8333, 0.5031], ["Si", 0.1667, 1.0, 0.5031], ["Si", 0.3333, 0.3333, 0.5031], ["Si", 0.5, 0.6667, 0.5031], ["Si", 0.5, 0.1667, 0.5031], ["Si", 0.6667, 0.5, 0.5031], ["Si", 0.8333, 0.8333, 0.5031], ["Si", 0.6667, 1.0, 0.5031], ["Si", 0.8333, 0.3333, 0.5031], ["Si", 0.0, 0.6667, 0.5031], ["Si", 0.0, 0.1667, 0.5031], ["C", 0.1667, 0.6667, 0.489], ["C", 0.3333, 0.0, 0.489], ["C", 0.1667, 0.1667, 0.489], ["C", 0.3333, 0.5, 0.489], ["C", 0.5, 0.8333, 0.489], ["C", 0.5, 0.3333, 0.489], ["C", 0.6667, 0.6667, 0.489], ["C", 0.8333, 0.0, 0.489], ["C", 0.6667, 0.1667, 0.489], ["C", 0.8333, 0.5, 0.489], ["C", 0.0, 0.8333, 0.489], ["C", 0.0, 0.3333, 0.489], ["Si", 0.1667, 0.6667, 0.4465], ["Si", 0.3333, 0.0, 0.4465], ["Si", 0.1667, 0.1667, 0.4465], ["Si", 0.3333, 0.5, 0.4465], ["Si", 0.5, 0.8333, 0.4465], ["Si", 0.5, 0.3333, 0.4465], ["Si", 0.6667, 0.6667, 0.4465], ["Si", 0.8333, 0.0, 0.4465], ["Si", 0.6667, 0.1667, 0.4465], ["Si", 0.8333, 0.5, 0.4465], ["Si", 0.0, 0.8333, 0.4465], ["Si", 0.0, 0.3333, 0.4465], ["C", 1.0, 0.5, 0.4325], ["C", 0.1667, 0.8333, 0.4325], ["C", 0.0, 0.0, 0.4325], ["C", 0.1667, 0.3333, 0.4325], ["C", 0.3333, 0.6667, 0.4325], ["C", 0.3333, 0.1667, 0.4325], ["C", 0.5, 0.5, 0.4325], ["C", 0.6667, 0.8333, 0.4325], ["C", 0.5, 1.0, 0.4325], ["C", 0.6667, 0.3333, 0.4325], ["C", 0.8333, 0.6667, 0.4325], ["C", 0.8333, 0.1667, 0.4325], ["Si", 1.0, 0.5, 0.3899], ["Si", 0.1667, 0.8333, 0.3899], ["Si", 0.0, 0.0, 0.3899], ["Si", 0.1667, 0.3333, 0.3899], ["Si", 0.3333, 0.6667, 0.3899], ["Si", 0.3333, 0.1667, 0.3899], ["Si", 0.5, 0.5, 0.3899], ["Si", 0.6667, 0.8333, 0.3899], ["Si", 0.5, 1.0, 0.3899], ["Si", 0.6667, 0.3333, 0.3899], ["Si", 0.8333, 0.6667, 0.3899], ["Si", 0.8333, 0.1667, 0.3899], ["C", 0.1667, 0.6667, 0.3757], ["C", 0.3333, 0.0, 0.3757], ["C", 0.1667, 0.1667, 0.3757], ["C", 0.3333, 0.5, 0.3757], ["C", 0.5, 0.8333, 0.3757], ["C", 0.5, 0.3333, 0.3757], ["C", 0.6667, 0.6667, 0.3757], ["C", 0.8333, 0.0, 0.3757], ["C", 0.6667, 0.1667, 0.3757], ["C", 0.8333, 0.5, 0.3757], ["C", 0.0, 0.8333, 0.3757], ["C", 0.0, 0.3333, 0.3757], ["H", 0.1667, 0.6667, 0.3516], ["H", 0.3333, 0.0, 0.3516], ["H", 0.1667, 0.1667, 0.3516], ["H", 0.3333, 0.5, 0.3516], ["H", 0.5, 0.8333, 0.3516], ["H", 0.5, 0.3333, 0.3516], ["H", 0.6667, 0.6667, 0.3516], ["H", 0.8333, 0.0, 0.3516], ["H", 0.6667, 0.1667, 0.3516], ["H", 0.8333, 0.5, 0.3516], ["H", 0.0, 0.8333, 0.3516], ["H", 0.0, 0.3333, 0.3516], ["Si", 0.0, 0.5025, 0.0007], ["Si", 0.1679, 0.8361, 0.0013], ["Si", 0.9927, 0.9956, 0.0013], ["Si", 0.1686, 0.3369, 0.9999], ["Si", 0.3336, 0.6701, 0.9997], ["Si", 0.3329, 0.1649, 0.9989], ["Si", 0.5025, 0.5077, 0.9978], ["Si", 0.6662, 0.8349, 0.9992], ["Si", 0.4993, 0.0013, 0.0008], ["Si", 0.6695, 0.3345, 0.9995], ["Si", 0.8321, 0.6636, 0.0009], ["Si", 0.8318, 0.1667, 0.0001], ["C", 0.1674, 0.6685, 0.0145], ["C", 0.3343, 0.0012, 0.0151], ["C", 0.1647, 0.1666, 0.0125], ["C", 0.3345, 0.5028, 0.0136], ["C", 0.5002, 0.8342, 0.0135], ["C", 0.5007, 0.3367, 0.0119], ["C", 0.6686, 0.67, 0.0137], ["C", 0.8302, 0.0006, 0.0147], ["C", 0.6659, 0.1676, 0.0142], ["C", 0.8333, 0.4997, 0.0147], ["C", 0.9988, 0.8319, 0.0147], ["C", 0.0002, 0.3343, 0.0137], ["Si", 0.167, 0.6669, 0.0568], ["Si", 0.3337, 0.0003, 0.0569], ["Si", 0.1663, 0.1669, 0.056], ["Si", 0.3337, 0.5006, 0.0562], ["Si", 0.4999, 0.8331, 0.0565], ["Si", 0.5002, 0.3341, 0.0555], ["Si", 0.667, 0.6674, 0.0563], ["Si", 0.8322, 0.9998, 0.0568], ["Si", 0.6663, 0.1668, 0.0566], ["Si", 0.8332, 0.4998, 0.0569], ["Si", 0.9995, 0.8327, 0.0569], ["Si", 1.0, 0.3333, 0.0564], ["C", 0.1667, 0.5, 0.0707], ["C", 0.3333, 0.8333, 0.0707], ["C", 0.1667, 1.0, 0.0707], ["C", 0.3333, 0.3333, 0.0707], ["C", 0.5, 0.6667, 0.0707], ["C", 0.5, 0.1667, 0.0707], ["C", 0.6667, 0.5, 0.0707], ["C", 0.8333, 0.8333, 0.0707], ["C", 0.6667, 1.0, 0.0707], ["C", 0.8333, 0.3333, 0.0707], ["C", 0.0, 0.6667, 0.0707], ["C", 0.0, 0.1667, 0.0707], ["Si", 0.1667, 0.5, 0.1133], ["Si", 0.3333, 0.8333, 0.1133], ["Si", 0.1667, 1.0, 0.1133], ["Si", 0.3333, 0.3333, 0.1133], ["Si", 0.5, 0.6667, 0.1133], ["Si", 0.5, 0.1667, 0.1133], ["Si", 0.6667, 0.5, 0.1133], ["Si", 0.8333, 0.8333, 0.1133], ["Si", 0.6667, 1.0, 0.1133], ["Si", 0.8333, 0.3333, 0.1133], ["Si", 0.0, 0.6667, 0.1133], ["Si", 0.0, 0.1667, 0.1133], ["C", 0.1667, 0.6667, 0.1275], ["C", 0.3333, 0.0, 0.1275], ["C", 0.1667, 0.1667, 0.1275], ["C", 0.3333, 0.5, 0.1275], ["C", 0.5, 0.8333, 0.1275], ["C", 0.5, 0.3333, 0.1275], ["C", 0.6667, 0.6667, 0.1275], ["C", 0.8333, 0.0, 0.1275], ["C", 0.6667, 0.1667, 0.1275], ["C", 0.8333, 0.5, 0.1275], ["C", 0.0, 0.8333, 0.1275], ["C", 0.0, 0.3333, 0.1275], ["Si", 0.1667, 0.6667, 0.1699], ["Si", 0.3333, 0.0, 0.1699], ["Si", 0.1667, 0.1667, 0.1699], ["Si", 0.3333, 0.5, 0.1699], ["Si", 0.5, 0.8333, 0.1699], ["Si", 0.5, 0.3333, 0.1699], ["Si", 0.6667, 0.6667, 0.1699], ["Si", 0.8333, 0.0, 0.1699], ["Si", 0.6667, 0.1667, 0.1699], ["Si", 0.8333, 0.5, 0.1699], ["Si", 0.0, 0.8333, 0.1699], ["Si", 0.0, 0.3333, 0.1699], ["C", 1.0, 0.5, 0.1839], ["C", 0.1667, 0.8333, 0.1839], ["C", 0.0, 0.0, 0.1839], ["C", 0.1667, 0.3333, 0.1839], ["C", 0.3333, 0.6667, 0.1839], ["C", 0.3333, 0.1667, 0.1839], ["C", 0.5, 0.5, 0.1839], ["C", 0.6667, 0.8333, 0.1839], ["C", 0.5, 1.0, 0.1839], ["C", 0.6667, 0.3333, 0.1839], ["C", 0.8333, 0.6667, 0.1839], ["C", 0.8333, 0.1667, 0.1839], ["Si", 1.0, 0.5, 0.2265], ["Si", 0.1667, 0.8333, 0.2265], ["Si", 0.0, 0.0, 0.2265], ["Si", 0.1667, 0.3333, 0.2265], ["Si", 0.3333, 0.6667, 0.2265], ["Si", 0.3333, 0.1667, 0.2265], ["Si", 0.5, 0.5, 0.2265], ["Si", 0.6667, 0.8333, 0.2265], ["Si", 0.5, 1.0, 0.2265], ["Si", 0.6667, 0.3333, 0.2265], ["Si", 0.8333, 0.6667, 0.2265], ["Si", 0.8333, 0.1667, 0.2265], ["C", 0.1667, 0.6667, 0.2407], ["C", 0.3333, 0.0, 0.2407], ["C", 0.1667, 0.1667, 0.2407], ["C", 0.3333, 0.5, 0.2407], ["C", 0.5, 0.8333, 0.2407], ["C", 0.5, 0.3333, 0.2407], ["C", 0.6667, 0.6667, 0.2407], ["C", 0.8333, 0.0, 0.2407], ["C", 0.6667, 0.1667, 0.2407], ["C", 0.8333, 0.5, 0.2407], ["C", 0.0, 0.8333, 0.2407], ["C", 0.0, 0.3333, 0.2407], ["H", 0.1667, 0.6667, 0.2648], ["H", 0.3333, 0.0, 0.2648], ["H", 0.1667, 0.1667, 0.2648], ["H", 0.3333, 0.5, 0.2648], ["H", 0.5, 0.8333, 0.2648], ["H", 0.5, 0.3333, 0.2648], ["H", 0.6667, 0.6667, 0.2648], ["H", 0.8333, 0.0, 0.2648], ["H", 0.6667, 0.1667, 0.2648], ["H", 0.8333, 0.5, 0.2648], ["H", 0.0, 0.8333, 0.2648], ["H", 0.0, 0.3333, 0.2648], ["Al", 0.8328, 0.014, 0.938], ["Al", 0.4988, 0.3268, 0.9027], ["O", 0.5247, 0.6982, 0.7504], ["O", 0.2399, 0.8021, 0.7565], ["O", 0.9464, 0.2258, 0.8679], ["O", 0.4666, 0.0848, 0.7606], ["O", 0.6029, 0.8195, 0.7971], ["Hf", 0.3911, 0.7118, 0.7798], ["O", 0.5239, 0.7233, 0.911], ["O", 0.3499, 0.8473, 0.8057], ["Al", 0.8562, 0.8717, 0.8735], ["Al", 0.3526, 0.0249, 0.9392], ["O", 0.167, 0.7758, 0.8628], ["O", 0.0311, 0.0255, 0.8655], ["O", 0.6579, 0.5682, 0.75], ["O", 0.353, 0.9594, 0.6989], ["O", 0.2267, 0.2696, 0.8293], ["O", 0.3253, 0.6734, 0.9619], ["O", 0.6567, 0.3085, 0.6517], ["Al", 0.9883, 0.6611, 0.8748], ["O", 0.1265, 0.4346, 0.9122], ["Al", 0.1584, 0.2879, 0.9247], ["O", 0.5293, 0.3507, 0.8638], ["O", 0.3724, 0.8929, 0.9155], ["O", 0.3106, 0.5926, 0.8186], ["O", 0.0317, 0.3346, 0.8153], ["Al", 0.5116, 0.8645, 0.9334], ["O", 0.6574, 0.1757, 0.6992], ["O", 0.5508, 0.6142, 0.8542], ["Al", 0.2149, 0.4078, 0.8057], ["Al", 0.7004, 0.8636, 0.6896], ["O", 0.8332, 0.6602, 0.6513], ["O", 0.9841, 0.4771, 0.6562], ["O", 0.8569, 0.1913, 0.6558], ["O", 0.1075, 0.8924, 0.791], ["O", 0.6807, 0.1121, 0.8127], ["Al", 0.3347, 0.9172, 0.8777], ["O", 0.6772, 0.0225, 0.9203], ["O", 0.82, 0.834, 0.9148], ["O", 0.9536, 0.9613, 0.9653], ["Al", 0.2549, 0.7183, 0.8345], ["O", 0.3973, 0.1184, 0.8114], ["O", 0.4846, 0.9835, 0.6521], ["O", 0.159, 0.8636, 0.6531], ["O", 0.5352, 0.838, 0.7009], ["Al", 0.7802, 0.508, 0.7397], ["O", 0.5098, 0.4662, 0.6565], ["O", 0.6456, 0.5006, 0.9177], ["Al", 0.6895, 0.734, 0.7715], ["O", 0.523, 0.3862, 0.8086], ["O", 0.7729, 0.4719, 0.6994], ["O", 0.6675, 0.6777, 0.6978], ["Al", 0.3894, 0.8208, 0.6814], ["O", 0.8173, 0.3443, 0.9149], ["O", 0.78, 0.4177, 0.8184], ["Hf", 0.6113, 0.2396, 0.7967], ["O", 0.1783, 0.3644, 0.9624], ["Al", 0.6987, 0.5579, 0.6759], ["Al", 0.5316, 0.5805, 0.7249], ["Al", 0.7164, 0.9727, 0.8205], ["O", 0.6984, 0.3382, 0.9629], ["O", 0.0752, 0.3595, 0.7041], ["Al", 0.1423, 0.9963, 0.6749], ["O", 0.0039, 0.127, 0.9211], ["O", 0.0807, 0.6194, 0.8108], ["O", 0.8202, 0.1532, 0.9635], ["Al", 0.0251, 0.1761, 0.8396], ["O", 0.9565, 0.6473, 0.9144], ["O", 0.0827, 0.9074, 0.7121], ["Al", 0.3614, 0.3063, 0.6843], ["Hf", 0.6664, 0.5414, 0.8357], ["O", 0.1601, 0.347, 0.6532], ["O", 0.5129, 0.1813, 0.9198], ["O", 0.8795, 0.0138, 0.7016], ["O", 0.3264, 0.1447, 0.9632], ["O", 0.7859, 0.7157, 0.8039], ["Al", 0.5374, 0.7544, 0.8704], ["Al", 0.1497, 0.5148, 0.6777], ["O", 0.2068, 0.68, 0.6996], ["Al", 0.9417, 0.8955, 0.7955], ["Al", 0.0135, 0.1814, 0.6776], ["Al", 0.956, 0.3581, 0.8903], ["O", 0.9084, 0.0244, 0.8146], ["O", 0.3185, 0.6583, 0.6544], ["Al", 0.6251, 0.6557, 0.9324], ["O", 0.3237, 0.0786, 0.8668], ["O", 0.5135, 0.5397, 0.9621], ["Al", 0.9525, 0.4414, 0.8251], ["O", 0.6863, 0.849, 0.6513], ["O", 0.4687, 0.2474, 0.7038], ["Al", 0.3882, 0.2439, 0.8358], ["O", 0.2521, 0.4688, 0.7672], ["O", 0.6605, 0.8386, 0.9611], ["O", 0.4952, 0.9995, 0.9633], ["O", 0.3456, 0.1581, 0.6536], ["Al", 0.8029, 0.4913, 0.935], ["O", 0.6943, 0.3294, 0.7546], ["O", 0.9524, 0.623, 0.7513], ["Al", 0.6806, 0.1856, 0.9353], ["Al", 0.1925, 0.8216, 0.7181], ["Al", 0.1648, 0.5226, 0.9472], ["Al", 0.3173, 0.9732, 0.7852], ["Al", 0.4867, 0.1226, 0.6765], ["O", 0.1765, 0.9707, 0.9157], ["Al", 0.5628, 0.1954, 0.7304], ["O", 0.1755, 0.1709, 0.6909], ["O", 0.7145, 0.8976, 0.8584], ["O", 0.0101, 0.5111, 0.9637], ["Al", 0.1875, 0.346, 0.7344], ["Hf", 0.0003, 0.831, 0.9382], ["O", 0.8334, 0.6497, 0.9632], ["Al", 0.7952, 0.3262, 0.6774], ["O", 0.1014, 0.17, 0.7483], ["O", 0.8608, 0.7092, 0.8622], ["O", 0.9727, 0.4937, 0.8644], ["O", 0.1677, 0.8479, 0.9645], ["Al", 0.0719, 0.7137, 0.7789], ["O", 0.866, 0.8833, 0.7587], ["O", 0.0115, 0.0193, 0.652], ["O", 0.2967, 0.2711, 0.9051], ["Al", 0.9923, 0.0029, 0.7308], ["O", 0.3646, 0.4329, 0.713], ["O", 0.4133, 0.8133, 0.8609], ["Al", 0.189, 0.0909, 0.8875]]}, "definitions": "The barrier for holes is the channel's valence edge less the insulator's, and that for electrons is the insulator's conduction edge less the channel's. By our own rule, the glass's valence edge passes over one filled level for every 20 anions, which in oxides usually puts it 0.2 to 0.7 eV under the highest, and with nitrogen can put it further. Its conduction edge passes over up to as many empty levels that are spread over fewer than ten atoms.", "notes_on_the_results": {"known_limit": "Against 12 measured cases on GaN and SiC, ten of this method's conduction edges were within about 0.8 eV, as often high as low. MgO's was about 3 eV too low, and that of an oxide of Al and Ti 1.5 eV too high. So a change in the barrier for electrons between insulators was no better than predicting none. "}, "run_times": ["r²SCAN and HSE06 on the channel's crystal (8 atoms): 8 s on 16 vCPUs (Intel Xeon).", "melt, quench and vibrations of the glass with PET-MAD, 6 runs (120 atoms): 1,011 to 3,952 s each on 4 vCPUs (AMD EPYC, Intel Xeon).", "r²SCAN relaxation of the glass in the DFT code, 6 runs (120 atoms): 106 to 282 s each on 16 vCPUs (AMD EPYC, Intel Xeon).", "levels of the glass in the DFT code, once with HSE06 and twice with dielectric-dependent PBE0, 6 runs (120 atoms): 231 to 403 s each on 16 vCPUs (AMD EPYC, Intel Xeon).", "melt and quench of the insulator on the channel with PET-MAD, 10 runs (292 atoms): 926 to 2,354 s each on 16 vCPUs (AMD EPYC, Intel Xeon).", "r²SCAN relaxation of the stack in the DFT code, 10 runs (388 atoms): 175 to 316 s each on 16 vCPUs (AMD EPYC, Intel Xeon)."]}